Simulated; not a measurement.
{"formula": "LaYTe2", "space_group": "R-3m", "property": "band gap", "method": {"name": "HSE06, without phonons or spin–orbit coupling", "program": "dft", "known_error": "In our tests HSE06 closed several narrow gaps, of up to 0.3 eV, and an optical one of 0.75 eV. A zero can also be false where the real crystal has a lower symmetry."}, "notes": ["The calculation keeps the crystal's symmetry, so it could miss a gap that needs orbitals or charges to order, or atoms to pair."], "structure": {"cell": {"a": 4.421, "c": 22.134}, "sites": [["La", "3a", 0, 0, 0], ["Y", "3b", 0, 0, 0.5], ["Te", "6c", 0, 0, 0.2443]], "relaxed_in": "r²SCAN+rVV10", "starting_structure": "a calculated one from the Alexandria database"}, "values": {"band_gap_eV": 0.0, "band_gap_with_spin_orbit_eV": null}, "ground_state": {"method": "r²SCAN+rVV10", "program": "dft", "energy_above_hull_meV_per_atom": 11, "band_gap_eV": 0.0, "band_gap_with_spin_orbit_eV": 0.0, "magnetic_order": "none"}, "notes_on_the_results": {"notes": ["HSE06 with spin–orbit coupling wasn't run, since so plain a metal would have no gap with it either."]}, "run_times": {"this_property": ["HSE06 single point with band energies (4 atoms, 108 k-points, bands at 9 k-points): 73 s on 16 vCPUs (AMD EPYC)."]}}